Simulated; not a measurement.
{"formula": "SrMn2Ge2", "space_group": "I4/mmm", "property": "magnetic moments under pressure", "method": {"name": "r²SCAN, from cells of slightly less and more volume with the shape and atoms relaxed, at 0 K", "program": "dft", "known_error": "In our tests of r²SCAN on three strongly magnetic metals, the net moment's fall with pressure was within 12% of the measured one in two of them, but three times too small in YFe₂, and in 29 crystals whose d ln m/d ln V was 1 or more, another meta-GGA found no magnetic order in half, and typically differed by a factor of two in the rest."}, "notes": ["r²SCAN can give V, Cr or Mn moments that are too large, or that the real metal lacks, and may then make it far too soft. In one test, on ten metals in which a third or more of the atoms were of those elements and had at least 1 μB, three bulk moduli were 24 to 43% below the measured ones, and the rest within 18%.", "The remaining notes are on the crystal's structure and ground state.", "r²SCAN can give a metal moments that are too large, or that the real one lacks, and can choose the wrong order.", "r²SCAN's large moments on Mn made several metals' volumes over 5% too large in our tests."], "structure": {"cell": {"a": 4.32, "c": 10.85}, "sites": [["Sr", "2a", 0, 0, 0], ["Mn", "4d", 0, 0.5, 0.25], ["Ge", "4e", 0, 0, 0.3785]], "relaxed_in": "r²SCAN", "starting_structure": "a calculated one from the Materials Project"}, "values": {"log_moment_slope_with_log_volume": 0.46, "hydrostatic_bulk_modulus_GPa": 62.8}, "ground_state": {"method": "r²SCAN", "program": "dft", "energy_above_hull_meV_per_atom": 0, "magnetic_order": "antiferromagnetic"}, "notes_on_the_results": {"notes": ["With 2% less and more volume (steps of 0.02 in ln V), and the shape and atoms relaxed, in the same magnetic order, the pressure changes by +1.31 and −1.20 GPa, which is a bulk modulus of 62.8 GPa. Each 1% of volume changes a by 0.34% and c by 0.32%.", "The integral of the spin density's size, which is 1.73 μB per atom, changes by −0.95% when squeezed and by +0.91% when stretched, so d ln m/d ln V is 0.46."]}, "run_times": {"this_property": ["r²SCAN relaxation in a fixed cell, 5 runs (5 atoms, 864 k-points, spin-polarised): from 7 s (1 step) to 15 s (3 steps) on 16 vCPUs (AMD EPYC), summing to 55 s."]}}